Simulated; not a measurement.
{"formula": "Na2PaTe3", "space_group": "C2/m", "property": "relaxed structure and formation energy", "method": {"name": "r²SCAN+rVV10", "program": "dft", "known_error": "On compounds of Pa to Cm in our tests, with or without rVV10, it missed over 50 measured formation enthalpies by 0.07 to 0.08 eV per atom and 147 volumes by 2.2% on average. Its competing phases and elements may have used any of our builds. Put on one zero, their energies agreed within 0.13 meV per atom in nine of ten, but about one magnetic run in fifty ended in another state."}, "notes": ["A learned potential took the relaxation's first steps, and DFT finished it. No distortion of lower symmetry was looked for, except any that an order of spins or orbitals brings, so the crystal may be unstable against one.", "The hull is built from a list of measured and predicted phases of these elements, in the same method. Most of those were relaxed by a learned potential and then loosely by DFT, which in a few left the potential's cell as it was.", "In our tests the cohesive energies of Th to Cm missed by up to 1 eV per atom.", "A label such as Na1 counts that element's sites, in the structure's order.", "The formation energy is relative to bcc Na, tetragonal Pa and trigonal Te.", "Our list of phases has no other structure of this formula, so none was compared.", "Few compounds of Pa have been made, so a missing competing phase is likelier than usual.", "A partly filled 5f shell has several states in r²SCAN, and a calculation can end in one that is up to 0.1 eV per atom above the lowest, with another gap and another ranking of the magnetic orders.", "The moments on protactinium are the spins alone, without the orbital moment, which opposes the spin and is usually as large or larger. The real moments on protactinium, and their order, may be quite different, or they may vanish.", "Protactinium has no stable isotope, so this crystal is radioactive.", "With moments on an open 5f shell, the gap in r²SCAN+rVV10 was typically one to two thirds of HSE06's in our tests, both without spin–orbit coupling, which may narrow them.", "r²SCAN+rVV10 can choose the wrong magnetic order, or give one to a crystal that really has none."], "structure": {"cell": {"a": 7.799, "b": 13.498, "c": 7.801, "beta": 109.5}, "sites": [["Na", "2a", 0, 0, 0], ["Na", "2d", 0, 0.5, 0.5], ["Na", "4g", 0, 0.3382, 0], ["Pa", "4h", 0, 0.1674, 0.5], ["Te", "4i", 0.2327, 0, 0.7392], ["Te", "8j", 0.2461, 0.1736, 0.261]], "relaxed_in": "r²SCAN+rVV10", "before_relaxation": {"source": "a calculated one from the Alexandria database", "space_group": "C2/m", "cell": {"a": 7.797, "b": 13.5, "c": 7.954, "beta": 109.12}, "sites": [["Na", "2a", 0, 0, 0], ["Na", "2d", 0, 0.5, 0.5], ["Na", "4g", 0, 0.3392, 0], ["Pa", "4h", 0, 0.1672, 0.5], ["Te", "4i", 0.2288, 0, 0.7353], ["Te", "8j", 0.246, 0.1752, 0.2648]]}}, "values": {"formation_energy_eV_per_atom": -1.164, "energy_above_hull_meV_per_atom": 0, "cohesive_energy_eV_per_atom": 3.94, "band_gap_eV": 0.88, "gap_is_direct": true, "least_direct_gap_eV": 0.88, "density_g_per_cm3": 5.66, "volume_Å3_per_atom": 32.25, "magnetic_order": "antiferromagnetic", "kind_of_order_is_decided_in_this_method": true, "net_moment_μB_per_formula_unit": 0.0, "dimensions_of_bonding": 3, "is_polar": false, "nearest_neighbours_Å": {"Pa–Te": 3.09, "Na–Te": 3.15}, "neighbours": {"Na1": "6 Te (2 at 3.15 and 4 at 3.27 Å) [NaTe₆ octahedron, angles 87 to 93°]", "Na2": "6 Te at 3.23 Å [NaTe₆ octahedron, angles 87 to 93°]", "Na3": "6 Te (2 at 3.19, 2 at 3.23 and 2 at 3.28 Å) [NaTe₆ octahedron, angles 86 to 95°]", "Pa": "6 Te (4 at 3.09 and 2 at 3.10 Å) [PaTe₆ octahedron]", "Te1": "2 Pa at 3.10 Å and 4 Na (1 at 3.15 and 3 at 3.23 Å)", "Te2": "2 Pa at 3.09 Å and 4 Na at 3.19 to 3.28 Å"}, "lowest_mixture_of_other_formulas": [{"formula": "Na3PaTe4", "space_group": "P2/c", "share_of_atoms": 0.485, "formation_energy_eV_per_atom": -1.119, "structure_is_from": "Alexandria"}, {"formula": "Pa7Te12", "space_group": "P-6", "share_of_atoms": 0.288, "formation_energy_eV_per_atom": -1.039, "structure_is_by_analogy": true}, {"formula": "Na2Te", "space_group": "Fm-3m", "share_of_atoms": 0.227, "formation_energy_eV_per_atom": -1.104, "structure_is_from": "the Materials Project"}], "energy_above_that_mixture_meV_per_atom": -71}, "notes_on_the_results": {"notes": ["Through their 6 Te, Na1 and Na3 each share edges with 8 Na and 4 Pa, and corners with 2 Na (Na–Te–Na 175 to 176°) and 4 Pa. Through its 6 Te, Na2 shares edges with 6 Na and 6 Pa, and corners with 6 Na (Na–Te–Na 175 to 176°). Through its 6 Te, Pa shares edges with 9 Na and 3 Pa, and corners with 6 Na.", "The relaxed crystal is itself among the listed phases, one from Alexandria.", "The band gap is direct, at the zone-boundary point k = (0.5, 0.5, −0.5). The valence bands are as high at the zone-boundary point k = (0, 1, 0), to within 0.01 eV. Spin–orbit coupling, which is left out, splits the 5f bands of protactinium, and may change the band gap markedly. Here k is in the reciprocal axes of the conventional cell.", "Its bands and formation energy have no values with spin–orbit coupling, since the further runs for that didn't find the crystal's magnetic state again. In r²SCAN+rVV10 their gaps are 0.67 eV with it and 0.46 eV without it, on their own k-mesh."]}, "run_times": {"relaxation_and_ground_state": ["The learned potential PET-MAD, first guess at the structure, which DFT may not use (12 atoms): 12 s on 4 vCPUs (AMD EPYC).", "r²SCAN+rVV10 single point, 2 runs (12 atoms): 18 s (60 k-points, light settings) and 36 s (3×3×3 k-mesh, spin-polarised) on 4 vCPUs (Intel Xeon).", "r²SCAN+rVV10 single point, 13 runs (spin-polarised): from 11 s (12 atoms, 60 k-points, light settings) to 48 s (12 atoms, 160 k-points) on 16 vCPUs, summing to 4.6 min.", "r²SCAN+rVV10 relaxation, 3 runs (12 atoms, spin-polarised): from 28 s (60 k-points, 4 steps) to 44 s (60 k-points, 5 steps) on 16 vCPUs, summing to 1.8 min.", "r²SCAN+rVV10 single point, 2 runs (12 atoms, 96 k-points, spin-polarised): 5.0 to 9.3 min each on 16 vCPUs (Intel Xeon).", "r²SCAN+rVV10 relaxation, 2 runs (12 atoms, spin-polarised): 13 min (96 k-points, 5 steps) and 20 min (60 k-points, 6 steps) on 16 vCPUs (Intel Xeon).", "r²SCAN+rVV10 single point with band energies, 2 runs (12 atoms, 60 k-points, bands at 116 k-points, spin-polarised): 97 s to 1.7 min each on 16 vCPUs (Intel Xeon).", "r²SCAN+rVV10 single point with band energies, 4 runs (12 atoms, spin-polarised): from 1.8 min (60 k-points, bands at 43 k-points) to 3.1 min (60 k-points, bands at 30 k-points) on 16 vCPUs (Intel Xeon), summing to 11 min.", "r²SCAN+rVV10+SOC single point with band energies, 2 runs (12 atoms, 32 k-points): 73 s (with a search for the band edges over many further k-points) and 1.8 min (bands at 11 k-points) on 16 vCPUs (Intel Xeon).", "Together these used 19 vCPU-hours."]}}